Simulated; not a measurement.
{"formula": "Li4CuH5", "space_group": "R-3m", "property": "relaxed structure and formation energy", "method": {"name": "r²SCAN", "program": "dft", "known_error": "On compounds other than oxides and halides in our tests, it missed measured formation enthalpies by 0.06 eV per atom and volumes by 1.6% on average. Its competing phases and elements may have used any of our builds. Put on one zero, their energies agreed within 0.13 meV per atom in nine of ten, but about one magnetic run in fifty ended in another state."}, "notes": ["A learned potential took the relaxation's first steps, and DFT finished it. No distortion of lower symmetry was looked for, except any that an order of spins or orbitals brings, so the crystal may be unstable against one.", "The hull is built from a list of measured and predicted phases of these elements, in the same method. Most of those were relaxed by a learned potential and then loosely by DFT, which in a few left the potential's cell as it was.", "In our tests the cohesive energies of 22 transition metals missed by 0.4 eV per atom on average, and a compound carries its elements' errors in proportion.", "The formation energy leaves out zero-point energy, which matters with so much hydrogen.", "A label such as Li1 counts that element's sites, in the structure's order.", "The formation energy is relative to bcc Li, fcc Cu and H₂ molecules.", "Our list of phases has no other structure of this formula, so none was compared.", "The gap in r²SCAN is typically 20 to 30% too narrow, by our tests."], "structure": {"cell": {"a": 2.789, "c": 34.445}, "sites": [["Li", "6c", 0, 0, 0.2003], ["Li", "6c", 0, 0, 0.3991], ["Cu", "3a", 0, 0, 0], ["H", "3b", 0, 0, 0.5], ["H", "6c", 0, 0, 0.0993], ["H", "6c", 0, 0, 0.3034]], "relaxed_in": "r²SCAN", "before_relaxation": {"source": "a calculated one from the Alexandria database", "space_group": "R-3m", "cell": {"a": 2.797, "c": 34.491}, "sites": [["Li", "6c", 0, 0, 0.2001], ["Li", "6c", 0, 0, 0.3994], ["Cu", "3a", 0, 0, 0], ["H", "3b", 0, 0, 0.5], ["H", "6c", 0, 0, 0.0996], ["H", "6c", 0, 0, 0.303]]}}, "values": {"formation_energy_eV_per_atom": -0.312, "energy_above_hull_meV_per_atom": 62, "cohesive_energy_eV_per_atom": 2.5, "band_gap_eV": 1.38, "gap_is_direct": true, "least_direct_gap_eV": 1.38, "density_g_per_cm3": 2.07, "volume_Å3_per_atom": 7.73, "magnetic_order": "none", "dimensions_of_bonding": 3, "is_polar": false, "nearest_neighbours_Å": {"Cu–H": 1.91, "Li–H": 1.98}, "neighbours": {"Li1": "6 H (3 at 1.98 and 3 at 1.99 Å) [LiH₆ octahedron]", "Li2": "6 H (3 at 1.98 and 3 at 2.03 Å) [LiH₆ octahedron]", "Cu": "6 H at 1.91 Å [CuH₆ octahedron, angles 86 to 94°]", "H1": "6 Li at 1.98 Å", "H2": "6 Li (3 at 1.98 and 3 at 1.99 Å)", "H3": "3 Cu at 1.91 Å and 3 Li at 2.03 Å"}, "shortest_distances_of_other_pairs_Å": {"Li–Cu": 2.78, "Li–Li": 2.79, "Cu–Cu": 2.79}, "lowest_mixture_of_other_formulas": [{"formula": "LiH", "space_group": "Fm-3m", "share_of_atoms": 0.8, "formation_energy_eV_per_atom": -0.468, "structure_is_from": "the Materials Project"}, {"formula": "Cu", "share_of_atoms": 0.1}, {"formula": "H2", "share_of_atoms": 0.1}], "energy_above_that_mixture_meV_per_atom": 62}, "notes_on_the_results": {"notes": ["Through its 6 H, Li1 shares edges with 12 Li, and corners with 6 Li (Li–H–Li 180°). Through its 6 H, Li2 shares edges with 9 Li and 3 Cu, and corners with 3 Li (Li–H–Li 180°) and 3 Cu. Through its 6 H, Cu shares edges with 6 Li and 6 Cu, and corners with 6 Li.", "No moments survive from a start with parallel spins.", "The band gap is direct, at the zone-boundary point k = (0, 0.5, 1). Here k is in the reciprocal axes of the conventional cell."]}, "run_times": {"relaxation_and_ground_state": ["The learned potential PET-MAD, first guess at the structure, which DFT may not use (10 atoms): 16 s on 4 vCPUs (AMD EPYC).", "r²SCAN single point, 2 runs (10 atoms): 9 s (128 k-points, spin-polarised) and 10 s (675 k-points) on 4 vCPUs (Intel Xeon).", "r²SCAN relaxation (10 atoms, 128 k-points, 6 steps): 10 s on 4 vCPUs (Intel Xeon).", "r²SCAN single point with band energies, 2 runs (10 atoms, 128 k-points): 6 s (bands at 25 k-points) and 9 s (bands at 90 k-points) on 4 vCPUs (Intel Xeon).", "Together these used 4.0 vCPU-minutes."]}}